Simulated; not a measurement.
{"material": "amorphous Co₈₉P₆B₅", "nominal_atomic_percent": {"B": 5.0, "Co": 89.0, "P": 6.0}, "how_its_cells_were_made": "The learned potential PET-OMat-S 1.0 cooled 4 melts of about 100 atoms (starting temperature 2400 to 2700 K) at 70 to 210 K/ps, with its pressure corrected to DFT's, to 45% of their starting temperature, and then to 300 K in a few ps. VASP, in r²SCAN at one k-point, with collinear spin from a ferromagnetic start, then relaxed each glass's atoms and volume at 0 K. So fast a quench leaves more disorder than a real glass has, and the composition may really crystallise or unmix.", "cell": "Number 3 of 4. One cell's values scatter about the glass's.", "atoms_in_the_cell": {"B": 5, "Co": 89, "P": 6}, "structure": {"method": "A learned potential's quench, relaxed in r²SCAN by VASP.", "cubic_cell_side_angstrom": 10.22, "positions_angstrom": {"B": [[6.07, 4.69, 7.44], [1.18, 10.15, 3.75], [0.69, 1.3, 2.7], [3.28, 5.12, 8.78], [4.87, 5.12, 1.02]], "Co": [[4.32, 10.14, 9.54], [1.65, 9.87, 5.71], [6.71, 0.81, 9.35], [10.07, 5.78, 4.37], [5.65, 2.52, 1.3], [1.96, 4.0, 7.8], [8.44, 5.96, 2.54], [4.0, 7.54, 8.21], [6.93, 8.55, 5.59], [0.85, 7.12, 10.15], [2.64, 8.55, 9.88], [1.84, 0.52, 9.57], [10.08, 5.21, 7.03], [3.72, 0.93, 5.48], [0.6, 5.76, 2.14], [7.9, 2.17, 4.97], [6.48, 6.6, 1.25], [4.69, 9.08, 6.11], [2.85, 5.18, 2.03], [7.42, 8.51, 2.2], [3.32, 6.36, 0.12], [7.55, 8.03, 9.92], [4.43, 3.53, 7.98], [9.58, 4.0, 1.23], [5.54, 8.98, 3.53], [6.05, 2.75, 6.36], [10.12, 1.05, 4.9], [9.89, 3.56, 5.18], [3.92, 5.55, 6.83], [5.16, 8.02, 0.01], [9.73, 8.03, 1.68], [3.79, 3.17, 2.66], [3.59, 3.8, 0.12], [8.34, 10.06, 0.66], [9.41, 9.2, 6.26], [7.93, 4.48, 4.31], [3.96, 4.95, 4.22], [1.82, 5.09, 5.74], [5.3, 5.52, 9.21], [0.75, 8.24, 3.77], [3.04, 9.72, 7.62], [7.14, 4.54, 0.54], [7.54, 0.68, 6.95], [5.64, 2.81, 4.09], [1.56, 3.91, 3.73], [3.71, 3.26, 5.73], [4.45, 6.95, 2.47], [4.6, 7.11, 4.9], [5.95, 10.12, 1.15], [1.61, 2.33, 5.87], [0.46, 7.29, 5.98], [3.13, 9.1, 3.88], [7.21, 0.99, 2.81], [9.42, 10.1, 2.85], [8.18, 6.33, 5.95], [7.57, 5.75, 8.52], [8.82, 9.61, 8.56], [9.21, 4.16, 9.15], [10.16, 1.36, 0.81], [6.68, 6.76, 3.89], [8.75, 7.88, 4.09], [2.68, 7.7, 6.16], [5.97, 4.98, 5.43], [1.31, 4.86, 10.14], [6.0, 9.1, 8.14], [7.99, 3.94, 6.84], [6.73, 3.21, 8.89], [5.86, 4.83, 2.75], [1.82, 6.42, 8.06], [0.98, 8.75, 8.06], [5.89, 6.83, 6.96], [1.56, 9.88, 1.78], [4.65, 0.88, 3.04], [5.99, 0.59, 5.07], [2.31, 6.55, 4.01], [9.59, 7.08, 8.3], [3.3, 1.38, 1.1], [9.39, 2.5, 2.99], [1.57, 2.98, 1.56], [8.79, 1.82, 8.69], [2.82, 1.78, 7.8], [2.4, 1.54, 3.64], [2.15, 7.57, 1.89], [3.89, 9.21, 1.62], [5.09, 1.01, 7.46], [0.93, 2.66, 9.41], [8.01, 2.24, 0.62], [0.44, 0.77, 7.49], [8.97, 6.15, 0.26]], "P": [[7.75, 7.95, 7.55], [7.4, 3.28, 2.53], [4.75, 2.05, 9.56], [0.19, 9.37, 10.18], [8.13, 10.15, 4.63], [10.1, 2.95, 7.29]]}}, "density": {"method": "The volume that VASP's r²SCAN gave after the learned potential's quench.", "known_error": "Against 31 measured amorphous metals it was 3% high on average, and its root-mean-square error in a change was 9%.", "g_per_cm3": 8.53}}